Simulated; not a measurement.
{"formula": "(H3O)2ZrF6", "space_group": "C2/c", "property": "infrared spectrum", "method": {"name": "r²SCAN+rVV10, from the harmonic vibrations at Γ and the Born charges, with the response to a field in r²SCAN", "program": "dft", "known_error": "In our tests of r²SCAN on 200 measured infrared and Raman lines of 41 crystals, half of the frequencies were within 1.6% and nine in ten within 7%, soft ones worst, but no intensity was compared with a measurement."}, "notes": ["By symmetry, the optical modes are 22Ag + 23Bg, seen in Raman spectra alone; and 21Au + 21Bu, seen in infrared spectra alone.", "Only a few kinds of bond are examined in naming a mode's motion, so it may also stretch others.", "The lines are at their harmonic, transverse frequencies. Stability away from Γ wasn't calculated. Intensities are areas, averaged over directions and for a mole of the formula as it's written. A relative one has the largest as 100, and is null where symmetry forbids the line. Brackets give the direction of the field that is absorbed. Only the main shares of the kinetic energy are given.", "The remaining notes are on the crystal's structure and ground state.", "The gap in r²SCAN+rVV10 is typically 20 to 30% too narrow, by our tests."], "caution": "Some of these results are doubtful; see the notes after them.", "values": {"infrared_active_lines": 42, "strongest_line_cm-1": 2756, "its_intensity_km_per_mol": 5854, "total_intensity_km_per_mol": 20791, "highest_polar_longitudinal_frequency_cm-1": 3122, "lines": [{"frequency_cm-1": 74, "symmetry": "Au (∥ b)", "relative_intensity": 0, "raman_active": false, "kinetic_energy": "F 96%"}, {"frequency_cm-1": 89, "symmetry": "Ag", "relative_intensity": null, "raman_active": true, "kinetic_energy": "F 93%"}, {"frequency_cm-1": 93, "symmetry": "Bu (⊥ b)", "relative_intensity": 0, "raman_active": false, "kinetic_energy": "F 56%, O 26%"}, {"frequency_cm-1": 108, "symmetry": "Bg", "relative_intensity": null, "raman_active": true, "kinetic_energy": "O 45%, F 40%"}, {"frequency_cm-1": 116, "symmetry": "Bg", "relative_intensity": null, "raman_active": true, "kinetic_energy": "F 64%, Zr 30%"}, {"frequency_cm-1": 120, "symmetry": "Bu (⊥ b)", "relative_intensity": 0, "raman_active": false, "kinetic_energy": "F 71%, O 24%"}, {"frequency_cm-1": 128, "symmetry": "Ag", "relative_intensity": null, "raman_active": true, "kinetic_energy": "Zr 47%, F 39%"}, {"frequency_cm-1": 130, "symmetry": "Au (∥ b)", "relative_intensity": 0, "raman_active": false, "kinetic_energy": "O 51%, F 42%", "motion": "shifts H₃O groups"}, {"frequency_cm-1": 131, "symmetry": "Bg", "relative_intensity": null, "raman_active": true, "kinetic_energy": "F 92%"}, {"frequency_cm-1": 133, "symmetry": "Bu (⊥ b)", "relative_intensity": 1, "raman_active": false, "kinetic_energy": "F 62%, Zr 22%"}, {"frequency_cm-1": 159, "symmetry": "Bg", "relative_intensity": null, "raman_active": true, "kinetic_energy": "F 57%, O 36%"}, {"frequency_cm-1": 164, "symmetry": "Ag", "relative_intensity": null, "raman_active": true, "kinetic_energy": "O 51%, F 40%", "motion": "shifts H₃O groups"}, {"frequency_cm-1": 180, "symmetry": "Bu (⊥ b)", "relative_intensity": 0, "raman_active": false, "kinetic_energy": "O 54%, F 28%", "motion": "shifts H₃O groups"}, {"frequency_cm-1": 180, "symmetry": "Bg", "relative_intensity": null, "raman_active": true, "kinetic_energy": "F 47%, O 25%, Zr 23%"}, {"frequency_cm-1": 183, "symmetry": "Ag", "relative_intensity": null, "raman_active": true, "kinetic_energy": "F 46%, O 45%"}, {"frequency_cm-1": 194, "symmetry": "Au (∥ b)", "relative_intensity": 0, "raman_active": false, "kinetic_energy": "F 57%, O 39%"}, {"frequency_cm-1": 201, "symmetry": "Ag", "relative_intensity": null, "raman_active": true, "kinetic_energy": "F 50%, O 41%"}, {"frequency_cm-1": 211, "symmetry": "Au (∥ b)", "relative_intensity": 0, "raman_active": false, "kinetic_energy": "F 46%, O 33%, Zr 15%"}, {"frequency_cm-1": 231, "symmetry": "Bu (⊥ b)", "relative_intensity": 3, "raman_active": false, "kinetic_energy": "F 52%, O 39%"}, {"frequency_cm-1": 243, "symmetry": "Ag", "relative_intensity": null, "raman_active": true, "kinetic_energy": "F 82%"}, {"frequency_cm-1": 246, "symmetry": "Bg", "relative_intensity": null, "raman_active": true, "kinetic_energy": "F 57%, O 21%, Zr 19%"}, {"frequency_cm-1": 266, "symmetry": "Bg", "relative_intensity": null, "raman_active": true, "kinetic_energy": "F 63%, Zr 24%"}, {"frequency_cm-1": 276, "symmetry": "Au (∥ b)", "relative_intensity": 1, "raman_active": false, "kinetic_energy": "F 85%"}, {"frequency_cm-1": 277, "symmetry": "Ag", "relative_intensity": null, "raman_active": true, "kinetic_energy": "F 61%, O 21%, Zr 15%"}, {"frequency_cm-1": 277, "symmetry": "Bu (⊥ b)", "relative_intensity": 10, "raman_active": false, "kinetic_energy": "F 71%, O 17%"}, {"frequency_cm-1": 294, "symmetry": "Bg", "relative_intensity": null, "raman_active": true, "kinetic_energy": "O 59%, F 29%", "motion": "shifts H₃O groups"}, {"frequency_cm-1": 296, "symmetry": "Au (∥ b)", "relative_intensity": 1, "raman_active": false, "kinetic_energy": "F 46%, O 46%"}, {"frequency_cm-1": 302, "symmetry": "Bu (⊥ b)", "relative_intensity": 1, "raman_active": false, "kinetic_energy": "F 67%, O 21%"}, {"frequency_cm-1": 306, "symmetry": "Ag", "relative_intensity": null, "raman_active": true, "kinetic_energy": "F 52%, O 30%"}, {"frequency_cm-1": 306, "symmetry": "Bg", "relative_intensity": null, "raman_active": true, "kinetic_energy": "F 58%, O 24%"}, {"frequency_cm-1": 312, "symmetry": "Bu (⊥ b)", "relative_intensity": 3, "raman_active": false, "kinetic_energy": "F 87%"}, {"frequency_cm-1": 318, "symmetry": "Au (∥ b)", "relative_intensity": 8, "raman_active": false, "kinetic_energy": "F 72%, O 23%"}, {"frequency_cm-1": 334, "symmetry": "Bg", "relative_intensity": null, "raman_active": true, "kinetic_energy": "F 70%"}, {"frequency_cm-1": 336, "symmetry": "Au (∥ b)", "relative_intensity": 4, "raman_active": false, "kinetic_energy": "F 63%, O 25%"}, {"frequency_cm-1": 337, "symmetry": "Bu (⊥ b)", "relative_intensity": 1, "raman_active": false, "kinetic_energy": "F 89%", "motion": "stretches Zr–F"}, {"frequency_cm-1": 366, "symmetry": "Ag", "relative_intensity": null, "raman_active": true, "kinetic_energy": "F 71%, O 19%", "motion": "stretches Zr–F"}, {"frequency_cm-1": 366, "symmetry": "Au (∥ b)", "relative_intensity": 0, "raman_active": false, "kinetic_energy": "F 76%", "motion": "stretches Zr–F"}, {"frequency_cm-1": 383, "symmetry": "Bu (⊥ b)", "relative_intensity": 8, "raman_active": false, "kinetic_energy": "F 82%, Zr 17%", "motion": "stretches Zr–F"}, {"frequency_cm-1": 383, "symmetry": "Bg", "relative_intensity": null, "raman_active": true, "kinetic_energy": "F 88%", "motion": "stretches Zr–F"}, {"frequency_cm-1": 389, "symmetry": "Bu (⊥ b)", "relative_intensity": 0, "raman_active": false, "kinetic_energy": "F 67%, O 23%"}, {"frequency_cm-1": 394, "symmetry": "Bg", "relative_intensity": null, "raman_active": true, "kinetic_energy": "F 77%, O 17%"}, {"frequency_cm-1": 405, "symmetry": "Ag", "relative_intensity": null, "raman_active": true, "kinetic_energy": "F 74%, O 19%"}, {"frequency_cm-1": 411, "symmetry": "Au (∥ b)", "relative_intensity": 2, "raman_active": false, "kinetic_energy": "F 75%, Zr 19%"}, {"frequency_cm-1": 420, "symmetry": "Ag", "relative_intensity": null, "raman_active": true, "kinetic_energy": "F 87%", "motion": "stretches Zr–F"}, {"frequency_cm-1": 446, "symmetry": "Bu (⊥ b)", "relative_intensity": 9, "raman_active": false, "kinetic_energy": "F 67%, Zr 30%", "motion": "stretches Zr–F"}, {"frequency_cm-1": 456, "symmetry": "Bg", "relative_intensity": null, "raman_active": true, "kinetic_energy": "F 80%, Zr 19%", "motion": "stretches Zr–F"}, {"frequency_cm-1": 464, "symmetry": "Au (∥ b)", "relative_intensity": 3, "raman_active": false, "kinetic_energy": "F 90%", "motion": "stretches Zr–F"}, {"frequency_cm-1": 473, "symmetry": "Ag", "relative_intensity": null, "raman_active": true, "kinetic_energy": "F 99%", "motion": "stretches Zr–F"}, {"frequency_cm-1": 485, "symmetry": "Bg", "relative_intensity": null, "raman_active": true, "kinetic_energy": "F 71%, Zr 25%", "motion": "stretches Zr–F"}, {"frequency_cm-1": 529, "symmetry": "Ag", "relative_intensity": null, "raman_active": true, "kinetic_energy": "F 96%", "motion": "stretches Zr–F"}, {"frequency_cm-1": 562, "symmetry": "Au (∥ b)", "relative_intensity": 0, "raman_active": false, "kinetic_energy": "F 97%", "motion": "stretches Zr–F"}, {"frequency_cm-1": 669, "symmetry": "Bu (⊥ b)", "relative_intensity": 2, "raman_active": false, "kinetic_energy": "H 98%", "motion": "turns H₃O groups"}, {"frequency_cm-1": 671, "symmetry": "Au (∥ b)", "relative_intensity": 0, "raman_active": false, "kinetic_energy": "H 97%", "motion": "turns H₃O groups"}, {"frequency_cm-1": 681, "symmetry": "Bg", "relative_intensity": null, "raman_active": true, "kinetic_energy": "H 99%", "motion": "turns H₃O groups"}, {"frequency_cm-1": 702, "symmetry": "Ag", "relative_intensity": null, "raman_active": true, "kinetic_energy": "H 94%", "motion": "turns H₃O groups"}, {"frequency_cm-1": 703, "symmetry": "Bu (⊥ b)", "relative_intensity": 1, "raman_active": false, "kinetic_energy": "H 97%", "motion": "turns H₃O groups"}, {"frequency_cm-1": 763, "symmetry": "Bg", "relative_intensity": null, "raman_active": true, "kinetic_energy": "H 98%", "motion": "turns H₃O groups"}, {"frequency_cm-1": 779, "symmetry": "Au (∥ b)", "relative_intensity": 2, "raman_active": false, "kinetic_energy": "H 96%", "motion": "turns H₃O groups"}, {"frequency_cm-1": 794, "symmetry": "Ag", "relative_intensity": null, "raman_active": true, "kinetic_energy": "H 98%", "motion": "turns H₃O groups"}, {"frequency_cm-1": 803, "symmetry": "Bu (⊥ b)", "relative_intensity": 1, "raman_active": false, "kinetic_energy": "H 97%", "motion": "turns H₃O groups"}, {"frequency_cm-1": 803, "symmetry": "Bg", "relative_intensity": null, "raman_active": true, "kinetic_energy": "H 96%", "motion": "turns H₃O groups"}, {"frequency_cm-1": 805, "symmetry": "Ag", "relative_intensity": null, "raman_active": true, "kinetic_energy": "H 97%", "motion": "turns H₃O groups"}, {"frequency_cm-1": 841, "symmetry": "Au (∥ b)", "relative_intensity": 2, "raman_active": false, "kinetic_energy": "H 97%", "motion": "turns H₃O groups"}, {"frequency_cm-1": 1089, "symmetry": "Bg", "relative_intensity": null, "raman_active": true, "kinetic_energy": "H 91%", "motion": "bends H₃O groups"}, {"frequency_cm-1": 1090, "symmetry": "Bu (⊥ b)", "relative_intensity": 14, "raman_active": false, "kinetic_energy": "H 91%", "motion": "bends H₃O groups"}, {"frequency_cm-1": 1156, "symmetry": "Au (∥ b)", "relative_intensity": 0, "raman_active": false, "kinetic_energy": "H 91%", "motion": "bends H₃O groups"}, {"frequency_cm-1": 1174, "symmetry": "Ag", "relative_intensity": null, "raman_active": true, "kinetic_energy": "H 92%", "motion": "bends H₃O groups"}, {"frequency_cm-1": 1650, "symmetry": "Ag", "relative_intensity": null, "raman_active": true, "kinetic_energy": "H 97%", "motion": "bends H₃O groups"}, {"frequency_cm-1": 1653, "symmetry": "Bg", "relative_intensity": null, "raman_active": true, "kinetic_energy": "H 96%", "motion": "bends H₃O groups"}, {"frequency_cm-1": 1658, "symmetry": "Bu (⊥ b)", "relative_intensity": 1, "raman_active": false, "kinetic_energy": "H 96%", "motion": "bends H₃O groups"}, {"frequency_cm-1": 1662, "symmetry": "Au (∥ b)", "relative_intensity": 0, "raman_active": false, "kinetic_energy": "H 96%", "motion": "bends H₃O groups"}, {"frequency_cm-1": 1686, "symmetry": "Ag", "relative_intensity": null, "raman_active": true, "kinetic_energy": "H 96%", "motion": "bends H₃O groups"}, {"frequency_cm-1": 1691, "symmetry": "Bu (⊥ b)", "relative_intensity": 1, "raman_active": false, "kinetic_energy": "H 96%", "motion": "bends H₃O groups"}, {"frequency_cm-1": 1692, "symmetry": "Bg", "relative_intensity": null, "raman_active": true, "kinetic_energy": "H 96%", "motion": "bends H₃O groups"}, {"frequency_cm-1": 1693, "symmetry": "Au (∥ b)", "relative_intensity": 0, "raman_active": false, "kinetic_energy": "H 96%", "motion": "bends H₃O groups"}, {"frequency_cm-1": 2750, "symmetry": "Bg", "relative_intensity": null, "raman_active": true, "kinetic_energy": "H 90%", "motion": "stretches O–H antisymmetrically"}, {"frequency_cm-1": 2756, "symmetry": "Au (∥ b)", "relative_intensity": 100, "raman_active": false, "kinetic_energy": "H 90%", "motion": "stretches O–H antisymmetrically"}, {"frequency_cm-1": 2784, "symmetry": "Bu (⊥ b)", "relative_intensity": 46, "raman_active": false, "kinetic_energy": "H 91%", "motion": "stretches O–H antisymmetrically"}, {"frequency_cm-1": 2810, "symmetry": "Ag", "relative_intensity": null, "raman_active": true, "kinetic_energy": "H 90%", "motion": "stretches O–H antisymmetrically"}, {"frequency_cm-1": 2817, "symmetry": "Bu (⊥ b)", "relative_intensity": 87, "raman_active": false, "kinetic_energy": "H 89%", "motion": "stretches O–H antisymmetrically"}, {"frequency_cm-1": 2827, "symmetry": "Ag", "relative_intensity": null, "raman_active": true, "kinetic_energy": "H 90%", "motion": "stretches O–H antisymmetrically"}, {"frequency_cm-1": 3005, "symmetry": "Bg", "relative_intensity": null, "raman_active": true, "kinetic_energy": "H 94%", "motion": "stretches O–H"}, {"frequency_cm-1": 3013, "symmetry": "Au (∥ b)", "relative_intensity": 8, "raman_active": false, "kinetic_energy": "H 95%", "motion": "stretches O–H"}, {"frequency_cm-1": 3025, "symmetry": "Bg", "relative_intensity": null, "raman_active": true, "kinetic_energy": "H 95%", "motion": "stretches O–H"}, {"frequency_cm-1": 3069, "symmetry": "Au (∥ b)", "relative_intensity": 14, "raman_active": false, "kinetic_energy": "H 94%", "motion": "stretches O–H"}, {"frequency_cm-1": 3082, "symmetry": "Bu (⊥ b)", "relative_intensity": 18, "raman_active": false, "kinetic_energy": "H 98%", "motion": "stretches O–H"}, {"frequency_cm-1": 3111, "symmetry": "Ag", "relative_intensity": null, "raman_active": true, "kinetic_energy": "H 98%", "motion": "stretches O–H symmetrically"}]}, "structure": {"cell": {"a": 6.892, "b": 12.484, "c": 6.662, "beta": 109.51}, "sites": [["Zr", "4e", 0, 0.0498, 0.25], ["O", "8f", 0.0688, 0.3227, 0.0011], ["H", "8f", 0.0846, 0.3184, 0.573], ["H", "8f", 0.1164, 0.2693, 0.1207], ["H", "8f", 0.1147, 0.3979, 0.0547], ["F", "8f", 0.0078, 0.0916, 0.5563], ["F", "8f", 0.1883, 0.1906, 0.3042], ["F", "8f", 0.2018, 0.5009, 0.1401]], "relaxed_in": "r²SCAN+rVV10", "starting_structure": "a calculated one from the Materials Project"}, "ground_state": {"method": "r²SCAN+rVV10", "program": "dft", "energy_above_hull_meV_per_atom": 0, "magnetic_order": "none"}, "notes_on_the_results": {"notes": ["The second strongest line, at 2817 cm⁻¹, is 87% as strong as the strongest, so a small error could make them change places.", "The Born charges, as means over directions and each element's atoms, are 4.54 for Zr, −1.06 for O, 0.80 for H and −1.20 for F. A line's dipole needn't follow from the mean Born charges, since their principal values run from −1.37 to −0.56 for O, from 0.31 to 1.80 for H and from −2.09 to −0.58 for F.", "A proton lies in a short hydrogen bond, which harmonic vibrations describe poorly."]}, "run_times": {"this_property": ["r²SCAN+rVV10 finite-difference Γ-point phonons with their ground state (30 atoms, 36 k-points): 2.5 min on 16 vCPUs (AMD EPYC).", "r²SCAN DFPT permittivity and Born charges with their ground state (30 atoms, 36 k-points, further k-points of its own for the field's response): 14 s on 16 vCPUs (AMD EPYC).", "Together these used 44 vCPU-minutes."]}}